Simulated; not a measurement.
{"formula": "SrAuSn4", "space_group": "Cmcm", "property": "optical response and colour of a metal", "method": {"name": "r²SCAN", "program": "dft", "known_error": "In our tests on 21 metals, its reflectance near 633 nm missed the measured one by 4 percentage points in the median, but by 19 to 28 in copper, TiN and AuAl₂, and in an earlier test by 38 in VN."}, "notes": ["The spectrum is that of independent particles, without local fields or spin–orbit coupling. The free electrons' damping isn't calculated, but taken as 0.1 eV. The transitions between bands are smeared by 0.1 eV, and their lifetimes, which would smooth peaks and dips, are left out.", "A reflectance is a flat surface's at normal incidence, and the colour is that of its mirror reflection in daylight. They and ε are means over polarisations. The film is free-standing and has that mean ε, and the sunlight is AM1.5G. The sphere is far smaller than the wavelength, and a value for a range is a mean over photon energy.", "The lowest plasmon is taken as the first energy at which ε₁ rises through zero with an ε₂ under 2, or under 5 if that zero is sharp. The strongest peak of energy loss can lie far higher. Over 8 eV ε₁ often grazes zero, so the plasmon can be many eV wide, and another zero could have counted. Its energy hasn't been tested against measurement.", "The remaining notes are on the crystal's structure and ground state.", "r²SCAN puts grey tin, the reference for Sn, about 0.1 eV per atom too far below white tin, the metal (against the real difference in Mehl et al., arXiv:2010.07168). So a metal's formation energy can be about 0.1 eV too high for each Sn atom, as our fit to measured intermetallics also finds, with a wide scatter. That changes its energy above the hull only where elemental Sn is a competing phase."], "caution": "The crystal's structure or ground state is in some doubt; see the notes after the results.", "structure": {"cell": {"a": 4.456, "b": 22.189, "c": 6.723}, "sites": [["Sr", "4c", 0, 0.4005, 0.25], ["Au", "4c", 0, 0.6904, 0.25], ["Sn", "4a", 0, 0, 0], ["Sn", "4c", 0, 0.5653, 0.25], ["Sn", "8f", 0, 0.1974, -0.0082]], "relaxed_in": "r²SCAN", "starting_structure": "a calculated one from the Alexandria database"}, "values": {"unscreened_plasma_energy_of_free_electrons_eV": 5.16, "least_unscreened_plasma_energy_over_polarisations_eV": 2.29, "polarisation_of_plasmon_and_onset": "along c", "lowest_plasmon_eV": 12.45, "interband_onset_eV": null, "reflectance_percent": {"450 nm": 65, "550 nm": 67, "633 nm": 67, "650 nm": 66}, "permittivity_at_633_nm": {"ε1": -6.7, "ε2": 27}, "interband_ε2": {"0.5 eV": 62, "0.75 eV": 53, "1 eV": 36, "1.25 eV": 29, "1.5 eV": 26, "2 eV": 26, "3 eV": 13, "5 eV": 4.1}, "plasmonic_quality_−ε1/ε2_at_633_nm": 0.25, "colour_CIELAB": {"L*": 85, "a*": -2, "b*": 1, "C*": 2}, "sunlight_absorbed_by_an_opaque_piece_percent": 32, "daylight_through_a_10_nm_film_percent": 17, "width_of_hyperbolic_range_eV": 0.0, "absorption_of_a_small_sphere_in_water_um2_per_um3": {"400 to 700 nm": 13, "700 to 1350 nm": 3.4}, "mean_interband_ε2_from_800_to_2500_nm": 40}, "ground_state": {"method": "r²SCAN", "program": "dft", "energy_above_hull_meV_per_atom": 103, "magnetic_order": "none"}, "notes_on_the_results": {"notes": ["The free electrons' plasma energy is 5.16 eV (5.7 along a, 2.3 along b and 6.5 along c). The plasmon is given for light polarised along c, where the crystal conducts best. With the transitions between bands, the lowest plasmon lies at 12.45 eV, where that polarisation's ε₁ rises through zero and ε₂, with the free electrons' part, is 0.44.", "For light polarised along c, the ε₂ of the transitions between bands is already over 1 at 0.3 eV, the lowest energy that is looked at, so no onset is given. A clear window, in which it stays under 1 just above the plasmon, is looked for only where the plasmon lies under 5 eV.", "At 633 nm, by axis, ε is −8.7 + 23i along a, 6.8 + 38i along b and −18 + 18i along c. Depending on the polarisation, it reflects 64% along a, 61% along b and 75% along c, a contrast of 13 points by the unrounded values.", "The absorption of a small sphere of it in water has no strong, clear peak between 0.5 and 5 eV, but rises to 119 μm² per μm³ by 5 eV. The sphere's plasmon needs ε₁ near −3.5 and a small ε₂.", "From 0.39 eV to 2.19 eV, ε₁ is negative for one polarisation and positive for another. But to count as hyperbolic it has to be larger in size than ε₂ in both, and no such range is 0.05 eV wide. Within that stretch it comes nearest at 1.24 eV, where ε is −26 + 34i along a, 22 + 26i along b and −35 + 33i along c.", "The remaining notes are on the crystal's structure and ground state.", "The crystal's relaxation moved far from the starting structure."]}, "run_times": {"this_property": ["r²SCAN single point with independent-particle optics (12 atoms, 240 k-points, 120-point k-mesh for the optics, 188 bands, k·p interpolation between the k-points): 3.5 min on 4 vCPUs (Intel Xeon)."]}}